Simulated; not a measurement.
{"formula": "AgVI3", "space_group": "R-3", "property": "orbital make-up of the electronic states", "method": {"name": "r²SCAN+U+rVV10 (U = 1 eV on V), with Löwdin's projections of the states", "program": "our DFT code", "known_error": "In our tests on eleven compounds of Cr to Ni, VASP's U, which acts on other orbitals than our DFT code's, gave the d states 1 to 9 points more of the valence edge, in one made the lowest empty state another band's, and moved the d states' centre up by up to 0.4 eV and the anion's p down by up to 0.6 in the five where those were compared, while another choice of orbitals often changes a share by 10 to 60% of itself."}, "notes": ["Our DFT code projects the states on free atoms' orbitals, made orthogonal by Löwdin's method, and our own script averages over energy, so counts and shares are approximate.", "A shell's centre is the mean energy of the middle 80% of its filled states, over all its element's atoms, and its marks are the means around their 10% and 90% points. Its count includes its share of the bonds, so a formally empty shell has one too.", "Energies are from the valence-band top, and states are counted down to −12 eV, or −17 for V 3d and I 5p. A shell may have gaps between its marks, so its centre is a mean and needn't be a level. Weight in a distant band can pull a mark far out, and the centre too.", "The U lowers the filled states of the shell that it acts on and raises the empty ones, so these figures depend on its size.", "The shares of the highest filled and the lowest empty state are means over any states that are degenerate with them. Those within 0.3 eV can differ, since a flatter band nearby can outweigh that state.", "The rest of the states lies in shells that aren't named, such as most elements' outer s, or in no orbital, as between the atoms. Most metals' empty p shells aren't projected on, so their neighbours' counts and shares take in part of that weight.", "These states are calculated without spin–orbit coupling, which would split I 5p.", "The remaining notes are on the crystal's structure and ground state.", "In our tests on five chlorides and bromides, the gap in r²SCAN with a U was up to 1.5 eV too narrow.", "r²SCAN+U+rVV10 can choose the wrong magnetic order, or give one to a crystal that really has none."], "caution": "The crystal's structure or ground state is in some doubt; see the notes after the results.", "structure": {"cell": {"a": 7.399, "c": 20.223}, "sites": [["Ag", "6c", 0, 0, 0.0725], ["V", "6c", 0, 0, 0.3342], ["I", "18f", -0.0029, 0.3683, 0.0821]], "relaxed_in": "r²SCAN+U+rVV10 (U = 1 eV on V)", "starting_structure": "a calculated one, made by putting other elements into a structure from the Materials Project or the Crystallography Open Database and relaxing it with the learned potential PET-OMat"}, "values": {"filled_shells": {"Ag 4d": {"electrons_per_atom": 9.9, "centre_eV": -3.39, "lower_mark_eV": -4.3, "upper_mark_eV": -1.7}, "V 3d": {"electrons_per_atom": 3.7, "centre_eV": -0.92, "lower_mark_eV": -3.0, "upper_mark_eV": -0.2}, "I 5p": {"electrons_per_atom": 5.4, "centre_eV": -2.55, "lower_mark_eV": -4.3, "upper_mark_eV": -1.1}}, "shares_within_0.3_eV_of_the_valence_band_top_percent": {"V 3d": 66, "I 5p": 28, "Ag 4d": 4, "the rest": 1}, "shares_within_0.3_eV_of_the_conduction_band_bottom_percent": {"V 3d": 64, "I 5p": 15, "Ag 4d": 1, "the rest": 21}, "shares_of_the_highest_filled_state_percent": {"V 3d": 64, "I 5p": 31, "Ag 4d": 4, "the rest": 1}, "shares_of_the_lowest_empty_state_percent": {"V 3d": 69, "I 5p": 12, "the rest": 19}, "other_spins_edge_below_the_valence_band_top_eV": 0.64, "other_spins_edge_above_the_conduction_band_bottom_eV": 0.07, "top_and_bottom_have_opposite_spins": false}, "ground_state": {"method": "r²SCAN+U+rVV10", "program": "our DFT code", "energy_above_hull_meV_per_atom": 24, "magnetic_order": "ferromagnetic", "kind_of_order_is_decided_in_this_method": false}, "notes_on_the_results": {"notes": ["The remaining notes are on the crystal's structure and ground state.", "The magnetic order is undecided, since the lowest states are too close to rank with confidence.", "The gap depends on the order: in r²SCAN+U+rVV10 and on the same k-points, another state, with opposed spins and no net moment, has a gap that is 0.13 eV wider."]}, "run_times": {"this_property": ["Our DFT code, r²SCAN+U+rVV10 single point with density of states (10 atoms, 4×4×4 k-mesh, 9×9×9 k-mesh for the density of states, spin-polarised): 53 s on 16 vCPUs (Intel Xeon)."]}}